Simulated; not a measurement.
{"formula": "Y3Zn8Ga3", "space_group": "Immm", "property": "plasma frequency and Fermi velocity", "method": {"name": "r²SCAN", "program": "The DFT code and BoltzTraP2 26.3.1", "known_error": "In our tests on 28 metals, its plasma frequencies missed the measured ones by 13% in the median and were mostly too high, most of all in the magnets Fe and FeSn, at 1.7 and 2.6 times the measured."}, "notes": ["BoltzTraP2 interpolated the bands from 1031 irreducible k-points. The sums over the Fermi surface are at 300 K, without spin–orbit coupling. The plasma frequency is Drude's, unscreened. All electrons are taken to have one mean free path λ, which isn't calculated. Correlations that make electrons heavier are left out."], "values": {"plasma_frequency_eV": 4.27, "rms_fermi_velocity_1e5_m_per_s": 6.03, "resistivity_times_mean_free_path_1e-16_ohm_m2": 17.2, "lowest_plasma_frequency_eV": 3.32, "highest_plasma_frequency_eV": 4.71, "resistivity_times_mean_free_path_along_best_axis_1e-16_ohm_m2": 14.3, "resistivity_times_mean_free_path_along_worst_axis_1e-16_ohm_m2": 26.8}, "structure": {"cell": {"a": 4.201, "b": 9.568, "c": 12.381}, "sites": [["Y", "2a", 0, 0, 0], ["Y", "4i", 0, 0, 0.3125], ["Zn", "8l", 0, 0.2716, 0.1428], ["Zn", "8l", 0, 0.3705, 0.3361], ["Ga", "2d", 0.5, 0, 0.5], ["Ga", "4h", 0, 0.2165, 0.5]], "relaxed_in": "r²SCAN", "starting_structure": "a calculated one from the Alexandria database"}, "ground_state": {"method": "r²SCAN", "program": "dft", "energy_above_hull_meV_per_atom": 54, "magnetic_order": "none"}, "notes_on_the_results": {"notes": ["The plasma frequency is 4.71 eV along b, 4.62 along a and 3.32 along c, with a root mean square of 4.27. On their own k-mesh, these sums have 0.34 states per eV and atom at the Fermi level.", "The resistivity times λ is 14.3 × 10⁻¹⁶ Ω m² along b, 14.9 along a and 26.8 along c, with a harmonic mean of 17.2."]}, "run_times": {"this_property": ["r²SCAN single point with band energies, 7 runs (14 atoms, 192 k-points): from 11 s (bands at 60 k-points) to 56 s (bands at 1,031 k-points) on 16 vCPUs (AMD EPYC), summing to 3.1 min.", "BoltzTraP2, band interpolation and Boltzmann transport, 4 runs (14 atoms, 8 bands): from 4 s (60 irreducible k-points) to 11 s (1,031 irreducible k-points) on 4 vCPUs (AMD EPYC), summing to 27 s.", "Together these used 51 vCPU-minutes."]}}